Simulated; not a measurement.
{"formula": "RbTh2(PO4)3", "space_group": "C2/c", "property": "spin–orbit splittings at the band edges", "method": {"name": "r²SCAN with spin–orbit coupling", "program": "dft", "known_error": "In our tests on 11 semiconductors with no atom heavier than tellurium, r²SCAN's split-off energies were typically 5% under the measured ones (in Carrier and Wei, arXiv:cond-mat/0403409), while its gaps are usually too narrow, and its spin splittings have had only one test against measurement (Sakano et al., arXiv:1205.3005)."}, "notes": ["The bands, and so the gap, were made self-consistent with spin–orbit coupling, with no atom moved.", "The crystal has an inversion, which with time reversal keeps every level twofold, so no band's spins are split.", "Coordinates of k are in the reciprocal axes of the conventional cell.", "The remaining notes are on the crystal's structure and ground state.", "The gap in r²SCAN is typically 20 to 30% too narrow, by our tests."], "structure": {"cell": {"a": 17.826, "b": 6.913, "c": 8.164, "beta": 102.45}, "sites": [["Rb", "4e", 0, 0.0947, 0.25], ["Th", "8f", 0.1542, 0.4067, 0.0331], ["P", "4e", 0, 0.5957, 0.25], ["P", "8f", 0.1915, 0.0899, 0.6822], ["O", "8f", 0.0264, 0.2841, 0.9099], ["O", "8f", 0.0715, 0.47, 0.2443], ["O", "8f", 0.1444, 0.0953, 0.1517], ["O", "8f", 0.1547, 0.2546, 0.5697], ["O", "8f", 0.2035, 0.1518, 0.8701], ["O", "8f", 0.224, 0.4496, 0.3302]], "relaxed_in": "r²SCAN", "starting_structure": "a calculated one from the Materials Project"}, "values": {"r²SCAN_gap_without_the_coupling_eV": 5.31, "r²SCAN_gap_with_the_coupling_eV": 5.3, "valence_top_at": "Γ", "conduction_bottom_at": "near k = (0.56, 0.11, −0.17)", "valence_spin_splitting_meV": 0, "valence_spin_splitting_coefficient_α_eV_Å": 0, "conduction_spin_splitting_meV": 0, "conduction_spin_splitting_coefficient_α_eV_Å": 0}, "ground_state": {"method": "r²SCAN", "program": "dft", "energy_above_hull_meV_per_atom": 0, "magnetic_order": "none"}, "notes_on_the_results": {"notes": ["Without the coupling, neither edge is a threefold level that lies clear of the other bands, so no split-off energy is given."]}, "run_times": {"this_property": ["r²SCAN+SOC single point with band energies (36 atoms, 30 k-points, with a search for the band edges over many further k-points): 38 s on 16 vCPUs (AMD EPYC)."]}}